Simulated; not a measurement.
{"formula": "Eu2RuH6", "space_group": "Fm-3m", "property": "band gap", "method": {"name": "HSE06, without phonons or spin–orbit coupling", "program": "our DFT code", "known_error": "In our tests on three rock-salt chalcogenides of divalent europium, HSE06's gap was 1 to 1.5 eV narrower than the measured one, and we have no test on its other compounds."}, "notes": ["The least direct gap is taken within one spin.", "With divalent europium this gap depends on the code: VASP's is usually about 0.3 eV narrower than our DFT code's.", "HSE06's band edges were sought on its k-mesh, at points where the ground state's bands lie at or near their edges, and where its own levels pointed to a narrower gap. So a place that symmetry doesn't fix is usually taken from those bands, and is only rough.", "HSE06 with spin–orbit coupling isn't set up here for magnets.", "Coordinates of k are in the reciprocal axes of the conventional cell.", "The remaining notes are on the crystal's structure and ground state.", "r²SCAN can make the volume of a compound of divalent Eu 5% too small.", "r²SCAN puts europium's filled 4f states too high, so the real gap may be much wider than r²SCAN's.", "r²SCAN can choose the wrong magnetic order, or give one to a crystal that really has none."], "values": {"band_gap_eV": 1.84, "gap_type": "indirect", "valence_top_at": "near k = (0.63, 0.63, 0)", "conduction_bottom_at": "X", "least_direct_gap_eV": 1.88, "least_direct_gap_at": "X", "band_gap_with_spin_orbit_eV": null}, "structure": {"cell": {"a": 7.469}, "sites": [["Eu", "8c", 0.25, 0.25, 0.25], ["Ru", "4a", 0, 0, 0], ["H", "24e", 0.2303, 0, 0]], "relaxed_in": "r²SCAN", "starting_structure": "a calculated one from the Materials Project"}, "ground_state": {"method": "r²SCAN", "program": "our DFT code", "energy_above_hull_meV_per_atom": 0, "band_gap_eV": 0.12, "magnetic_order": "ferromagnetic"}, "notes_on_the_results": {"notes": ["Both edges belong to the majority spin."]}, "run_times": {"this_property": ["Our DFT code, HSE06 single point with band energies (9 atoms, 4×4×4 k-mesh, bands at 1 k-point, spin-polarised): 13 s on 16 vCPUs (AMD EPYC)."]}}